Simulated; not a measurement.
{"formula": "TaPt2", "space_group": "Cmcm", "property": "surface energy and work function", "of": {"face": "(0 0 1)", "termination": "TaPt2, with TaPt2 at 2.38 Å beneath it as cut"}, "method": {"name": "r²SCAN on a slab", "program": "dft", "known_error": "In our r²SCAN tests, work functions were 0.2 eV too low on average and up to 0.7 (37 faces of 16 crystals), and five elements' mean surface energies within 21% of measurement; compounds' are untested."}, "notes": ["The surface stress is rough: in our test on one face of a metal, it went from 0.8 to 1.9 N/m with the mesh and the thickness.", "The cut breaks 19.7 Pt–Pt (2.82 to 3.20 Å), 19.7 Ta–Pt (2.76 Å) and 9.9 Ta–Ta (3.27 to 3.51 Å) bonds per nm², for the two new faces together.", "The slab is bare and stoichiometric. A learned potential (PET-OMat) chose its cut and starting positions, from which r²SCAN relaxed it. A reconstruction may have been missed, and no other thickness was tried.", "The values leave out spin–orbit coupling."], "values": {"surface_energy_J_per_m2": 1.96, "work_function_eV": 4.96, "tensile_surface_stress_averaged_over_directions_N_per_m": 3.3, "outer_atoms_move_out_from_slab_middle_A": {"Ta": -0.08, "Pt": -0.05}}, "structure": {"cell": {"a": 8.436, "b": 4.808, "c": 4.768}, "sites": [["Ta", "4c", 0, 0.2324, 0.25], ["Pt", "8g", 0.162, 0.7212, 0.25]], "relaxed_in": "r²SCAN", "starting_structure": "a measured one from the Crystallography Open Database", "slab": {"atoms": 18, "thickness_A": 14.3, "surface_cell": {"a": 4.81, "b": 4.86, "gamma": 60.3}}}, "ground_state": {"method": "r²SCAN", "program": "dft", "energy_above_hull_meV_per_atom": 0, "magnetic_order": "none"}, "run_times": {"this_property": ["The learned potential PET-OMat, first guess at the structure, which DFT may not use (6 atoms): 13 s on 4 vCPUs (Intel Xeon).", "The learned potential PET-OMat, screening and relaxations of candidate slabs, 3 runs (at most 112 atoms): from 16 s (1 face) to 90 s (13 faces) on 16 vCPUs, summing to 2.4 min.", "r²SCAN relaxation in a fixed cell, 4 runs (64 k-points, cell with vacuum): from 85 s (24 atoms, 4 steps) to 6.9 min (24 atoms, 9 steps) on 16 vCPUs (AMD EPYC), summing to 15 min.", "r²SCAN single point, 6 runs: from 16 s (6 atoms, 2,304 k-points) to 2.0 min (24 atoms, 144 k-points, cell with vacuum) on 16 vCPUs, summing to 5.2 min.", "r²SCAN single point (6 atoms, 2,016 k-points): 15 s on 4 vCPUs (AMD EPYC).", "Together these used 6.2 vCPU-hours.", "These runs were for 4 cuts of its faces together."]}}